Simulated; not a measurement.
{"formula": "Ag2PtF6", "space_group": "P4_2/mnm", "property": "phonon spectrum", "method": {"name": "harmonic phonons by finite displacements in r²SCAN", "program": "Our DFT code for the forces and phonopy 4.13 for the interpolation, with our own scripts for the force constants and sums", "known_error": "In our tests of r²SCAN, 11 of 136 crystals with a measured structure had an imaginary mode, and in 7 crystals whose lowest mode was at 20i to 73i cm⁻¹, VASP's lay within 9 cm⁻¹ of it."}, "notes": ["The force constants are from frozen waves at 8 distinct wavevectors, on a superlattice that is at least 14 Å across.", "The LO–TO splitting is from Born charges and ε∞ found by perturbation theory in our DFT code with r²SCAN.", "The optical frequencies at Γ are without the shift of the longitudinal modes.", "The zone's boundary is listed only where a wave doubles the cell.", "The dispersion's lines are in the reciprocal axes of the conventional cell, and run from Γ up to the wave that doubles the primitive cell. A point with * is interpolated, which is least sure for the lowest branches, and can make a real mode imaginary. At ζ = 0 the longitudinal modes have their shift for that direction.", "A negative frequency is an imaginary one.", "The values leave out spin–orbit coupling.", "The remaining notes are on the crystal's structure and ground state.", "r²SCAN puts Cu's and Ag's filled d levels too high, so such a compound's gap is typically 1 to 2 eV too narrow, and can close."], "caution": "Some of these results are doubtful; see the notes after them.", "values": {"has_imaginary_modes": true, "most_imaginary_frequency_cm-1": -34, "most_imaginary_at": "Γ", "highest_frequency_cm-1": 573, "optical_frequencies_at_gamma_cm-1": [-34, -24, 19, 19, 31, 31, 75, 75, 81, 90, 90, 106, 107, 107, 107, 116, 127, 127, 130, 170, 170, 171, 172, 205, 205, 209, 211, 224, 224, 242, 243, 243, 252, 252, 264, 266, 268, 303, 309, 526, 530, 531, 531, 531, 537, 537, 538, 538, 539, 539, 569], "highest_longitudinal_frequency_at_gamma_cm-1": 572, "frequencies_at_zone_boundary_cm-1": {"Z": [-30, -30, 11, 11, 13, 13, 35, 35, 59, 59, 68, 68, 95, 95, 98, 98, 106, 106, 127, 127, 141, 141, 172, 172, 173, 173, 199, 199, 210, 210, 224, 224, 245, 245, 252, 252, 252, 252, 266, 266, 312, 312, 528, 528, 531, 531, 538, 538, 538, 538, 538, 538, 569, 569], "M": [-16, -16, 25, 25, 44, 44, 47, 47, 49, 49, 74, 74, 93, 93, 107, 107, 109, 109, 120, 120, 128, 128, 147, 147, 171, 171, 206, 206, 214, 214, 225, 225, 249, 249, 250, 250, 256, 256, 260, 260, 312, 312, 526, 526, 534, 534, 537, 537, 542, 542, 543, 543, 543, 543], "A": [5, 5, 30, 30, 39, 39, 44, 44, 58, 58, 72, 72, 94, 94, 102, 102, 105, 105, 128, 128, 128, 128, 147, 147, 174, 174, 206, 206, 208, 208, 227, 227, 248, 248, 250, 250, 258, 258, 260, 260, 313, 313, 526, 526, 533, 533, 540, 540, 541, 541, 542, 542, 544, 544], "R": [17, 17, 28, 28, 51, 51, 58, 58, 72, 72, 75, 75, 86, 86, 97, 97, 98, 98, 113, 113, 135, 135, 152, 152, 164, 164, 209, 209, 214, 214, 220, 220, 248, 248, 249, 249, 254, 254, 268, 268, 314, 314, 524, 524, 529, 529, 533, 533, 536, 536, 543, 543, 573, 573], "X": [28, 28, 28, 28, 39, 39, 55, 55, 75, 75, 81, 81, 84, 84, 95, 95, 98, 98, 124, 124, 126, 126, 151, 151, 164, 164, 209, 209, 213, 213, 220, 220, 249, 249, 252, 252, 254, 254, 265, 265, 314, 314, 524, 524, 530, 530, 532, 532, 536, 536, 547, 547, 571, 571]}, "dispersion_cm-1": {"(ζ, 0, 0)": {"ζ = 0": [-34, -24, 0, 0, 0, 19, 19, 31, 31, 75, 75, 81, 90, 100, 106, 107, 107, 107, 116, 127, 130, 133, 170, 170, 171, 172, 205, 205, 209, 211, 224, 224, 242, 243, 244, 252, 252, 264, 266, 268, 303, 309, 526, 530, 531, 531, 537, 537, 538, 538, 539, 539, 569, 572], "ζ = 1/4*": [-16, 11, 13, 28, 30, 30, 33, 46, 49, 68, 79, 81, 87, 89, 101, 104, 106, 114, 114, 123, 127, 130, 160, 163, 167, 167, 204, 207, 211, 212, 221, 224, 245, 246, 248, 252, 252, 260, 266, 267, 308, 312, 527, 528, 530, 531, 534, 535, 538, 538, 538, 556, 561, 572], "ζ = 1/2": [28, 28, 28, 28, 39, 39, 55, 55, 75, 75, 81, 81, 84, 84, 95, 95, 98, 98, 124, 124, 126, 126, 151, 151, 164, 164, 209, 209, 213, 213, 220, 220, 249, 249, 252, 252, 254, 254, 265, 265, 314, 314, 524, 524, 530, 530, 532, 532, 536, 536, 547, 547, 571, 571]}, "(ζ, ζ, 0)": {"ζ = 0": [-34, -24, 0, 0, 0, 19, 19, 31, 31, 75, 75, 81, 90, 100, 106, 107, 107, 107, 116, 127, 130, 133, 170, 170, 171, 172, 205, 205, 209, 211, 224, 224, 242, 243, 244, 252, 252, 264, 266, 268, 303, 309, 526, 530, 531, 531, 537, 537, 538, 538, 539, 539, 569, 572], "ζ = 1/4": [5, 15, 16, 22, 27, 39, 44, 46, 66, 74, 78, 83, 84, 91, 95, 99, 107, 110, 117, 125, 128, 128, 154, 159, 160, 170, 204, 208, 208, 214, 221, 226, 245, 246, 250, 253, 253, 258, 265, 265, 309, 314, 527, 530, 532, 533, 534, 536, 537, 538, 541, 549, 556, 566], "ζ = 1/2": [-16, -16, 25, 25, 44, 44, 47, 47, 49, 49, 74, 74, 93, 93, 107, 107, 109, 109, 120, 120, 128, 128, 147, 147, 171, 171, 206, 206, 214, 214, 225, 225, 249, 249, 250, 250, 256, 256, 260, 260, 312, 312, 526, 526, 534, 534, 537, 537, 542, 542, 543, 543, 543, 543]}, "(0, 0, ζ)": {"ζ = 0": [-34, -24, 0, 0, 0, 19, 19, 31, 31, 75, 75, 81, 90, 90, 106, 107, 107, 107, 116, 127, 127, 150, 170, 170, 171, 172, 205, 205, 209, 211, 224, 224, 242, 243, 243, 252, 252, 264, 266, 268, 303, 318, 526, 530, 531, 531, 537, 537, 538, 538, 539, 539, 568, 569], "ζ = 1/4*": [-33, -26, 6, 6, 17, 17, 30, 33, 33, 71, 71, 80, 93, 95, 95, 102, 107, 107, 127, 127, 129, 148, 171, 171, 171, 172, 202, 202, 209, 211, 224, 224, 244, 244, 245, 252, 252, 261, 265, 268, 306, 317, 527, 529, 531, 531, 537, 537, 538, 538, 539, 539, 568, 569], "ζ = 1/2": [-30, -30, 11, 11, 13, 13, 35, 35, 59, 59, 68, 68, 95, 95, 98, 98, 106, 106, 127, 127, 141, 141, 172, 172, 173, 173, 199, 199, 210, 210, 224, 224, 245, 245, 252, 252, 252, 252, 266, 266, 312, 312, 528, 528, 531, 531, 538, 538, 538, 538, 538, 538, 569, 569]}}, "density_of_states": {"bin_width_cm-1": 40, "percent_of_modes": [10, 11, 14, 9, 5, 11, 15, 4, 0, 0, 0, 0, 0, 19, 3], "percent_imaginary": 1.0}, "mean_frequency_cm-1": null, "zero_point_energy_meV_per_atom": null, "vibrational_entropy_J_per_K_mol_atoms": null, "isochoric_heat_capacity_J_per_K_mol_atoms": null}, "structure": {"cell": {"a": 5.173, "c": 10.523}, "sites": [["Ag", "4e", 0, 0, 0.3376], ["Pt", "2a", 0, 0, 0], ["F", "4f", 0.2675, 0.2675, 0], ["F", "8j", 0.3214, 0.3214, 0.3614]], "relaxed_in": "r²SCAN", "starting_structure": "a calculated one from the Open Quantum Materials Database"}, "ground_state": {"method": "r²SCAN", "program": "our DFT code", "energy_above_hull_meV_per_atom": 0, "magnetic_order": "none"}, "notes_on_the_results": {"notes": ["There are imaginary modes at 3 of the 8 wavevectors that were calculated. The lowest calculated mode is 34i cm⁻¹ at Γ. It has 100% of its kinetic energy on F, and moves the atoms mostly perpendicular to c. F moves furthest. So the crystal would distort at 0 K, unless zero-point motion prevents it. Heat can make such a structure stable, which harmonic phonons can't show.", "The sums over the modes don't count as values, since they need every mode to be real. With every imaginary mode, which is 1.0% of all, taken as a real one of the same size, the sums over the zone give a mean frequency of 235 cm⁻¹, a zero-point energy of 43.7 meV per atom, and at 298 K an entropy of 33.4 and a heat capacity of 21.6 J/(K·mol of atoms). The lowest gap in the spectrum runs from 174 to 199 cm⁻¹."]}, "run_times": {"this_property": ["Our DFT code, r²SCAN single point (18 atoms, 128 k-points): 20 s on 4 vCPUs (AMD EPYC).", "Our DFT code, r²SCAN single point, 59 runs: from 15 s (18 atoms, 128 k-points) to 3.5 min (72 atoms, 32 k-points) on 16 vCPUs, summing to 65 min.", "Our DFT code, r²SCAN DFPT permittivity and Born charges with their ground state (18 atoms, 64 k-points, further k-points of its own for the field's response): 23 s on 16 vCPUs (AMD EPYC).", "phonopy, phonon spectrum and thermal properties from given force constants (18 atoms): 4 s on 4 vCPUs (AMD EPYC).", "phonopy, phonon density of states from given force constants (18 atoms): 2 s on 4 vCPUs (AMD EPYC).", "phonopy, phonon dispersion from given force constants (18 atoms): 2 s on 4 vCPUs (AMD EPYC).", "Together these used 17 vCPU-hours."]}}